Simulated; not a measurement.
{"formula": "MgIn2Ga", "space_group": "P4/mmm", "property": "optical response and colour of a metal", "method": {"name": "r²SCAN", "program": "dft", "known_error": "In our tests on 21 metals, its reflectance near 633 nm missed the measured one by 4 percentage points in the median, but by 19 to 28 in copper, TiN and AuAl₂, and in an earlier test by 38 in VN."}, "notes": ["The spectrum is that of independent particles, without local fields or spin–orbit coupling. The free electrons' damping isn't calculated, but taken as 0.1 eV. The transitions between bands are smeared by 0.1 eV, and their lifetimes, which would smooth peaks and dips, are left out.", "A reflectance is a flat surface's at normal incidence, and the colour is that of its mirror reflection in daylight. They and ε are means over polarisations. The film is free-standing and has that mean ε, and the sunlight is AM1.5G. The sphere is far smaller than the wavelength, and a value for a range is a mean over photon energy.", "The lowest plasmon is taken as the first energy at which ε₁ rises through zero with an ε₂ under 2, or under 5 if that zero is sharp. The strongest peak of energy loss can lie far higher. Over 8 eV ε₁ often grazes zero, so the plasmon can be many eV wide, and another zero could have counted. Its energy hasn't been tested against measurement."], "values": {"unscreened_plasma_energy_of_free_electrons_eV": 9.04, "least_unscreened_plasma_energy_over_polarisations_eV": 8.93, "polarisation_of_plasmon_and_onset": "none, as they are those of the mean ε", "lowest_plasmon_eV": 11.93, "interband_onset_eV": null, "reflectance_percent": {"450 nm": 88, "550 nm": 89, "633 nm": 87, "650 nm": 87}, "permittivity_at_633_nm": {"ε1": -39, "ε2": 20}, "interband_ε2": {"0.5 eV": 75, "0.75 eV": 135, "1 eV": 115, "1.25 eV": 49, "1.5 eV": 28, "2 eV": 19, "3 eV": 5.9, "5 eV": 1.2}, "plasmonic_quality_−ε1/ε2_at_633_nm": 2.0, "colour_CIELAB": {"L*": 95, "a*": -1, "b*": 0, "C*": 1}, "sunlight_absorbed_by_an_opaque_piece_percent": 11, "daylight_through_a_10_nm_film_percent": 13, "width_of_hyperbolic_range_eV": 0.0, "absorption_of_a_small_sphere_in_water_um2_per_um3": {"400 to 700 nm": 4.2, "700 to 1350 nm": 0.9}, "mean_interband_ε2_from_800_to_2500_nm": 86}, "structure": {"cell": {"a": 4.452, "c": 4.489}, "sites": [["Mg", "1a", 0, 0, 0], ["In", "2e", 0, 0.5, 0.5], ["Ga", "1c", 0.5, 0.5, 0]], "relaxed_in": "r²SCAN", "starting_structure": "a calculated one from the Alexandria database"}, "ground_state": {"method": "r²SCAN", "program": "dft", "energy_above_hull_meV_per_atom": 74, "magnetic_order": "none"}, "notes_on_the_results": {"notes": ["The free electrons' plasma energy is 9.04 eV (9.1 across c and 8.9 along c). With the transitions between bands, the lowest plasmon lies at 11.93 eV, where the mean ε₁ rises through zero and ε₂, with the free electrons' part, is 0.07.", "Up to 8 eV, the mean ε₂ of the transitions between bands has a local peak of 153 at 0.8 eV. It is already over 1 at 0.3 eV, the lowest energy that is looked at, so no onset is given. A clear window, in which it stays under 1 just above the plasmon, is looked for only where the plasmon lies under 5 eV.", "The absorption of a small sphere of it in water has no strong, clear peak between 0.5 and 5 eV, but rises to 64 μm² per μm³ by 5 eV. The sphere's plasmon needs ε₁ near −3.5 and a small ε₂."]}, "run_times": {"this_property": ["r²SCAN single point with independent-particle optics (4 atoms, 640 k-points, 320-point k-mesh for the optics, 53 bands, k·p interpolation between the k-points): 96 s on 4 vCPUs (Intel Xeon)."]}}